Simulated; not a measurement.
{"formula": "La5Sc", "space_group": "P-62m", "property": "magnetic ground state among collinear orders", "method": {"name": "r²SCAN", "program": "dft", "known_error": "On metals with no moment on V to Ni or in an f shell in our tests, it told rightly whether a magnet has a net moment or is an antiferromagnet in 4 of 7, gave moments to 7 of 18 that have no magnetic order, and made weak magnets' moments several times too large. Its competing phases and elements may have used any of our builds. Put on one zero, their energies agreed within 0.13 meV per atom in nine of ten, but about one magnetic run in fifty ended in another state."}, "notes": ["The moments are spins alone, and a site's is that within a sphere whose radius is about 0.4 of its atom's shortest bond.", "A label such as La1 counts that element's sites, in the structure's order."], "caution": "Some of these results are doubtful; see the notes after them.", "values": {"magnetic_order": "antiferromagnetic", "kind_of_order_is_decided_in_this_method": true, "net_moment_μB_per_formula_unit": 0.0, "site_moments_μB": {"La1": [0.09, -0.09], "Sc": [0.25, -0.25]}, "list_of_orders": [{"order": "spins opposed in all of the Sc–Sc pairs at 5.81 Å and 2/3 at 6.50 Å (0.4 μB on Sc)", "energy_meV_per_magnetic_atom": -6.5}, {"order": "the ground state's order (spins opposed in all of the Sc–Sc pairs at 5.81 Å and none at 6.50 Å)", "energy_meV_per_magnetic_atom": -5.7}, {"order": "parallel spins", "energy_meV_per_magnetic_atom": -1.8}, {"order": "no moments", "energy_meV_per_magnetic_atom": 0}]}, "structure": {"cell": {"a": 6.473, "c": 5.892}, "sites": [["La", "2c", "1/3", "2/3", 0], ["La", "3g", 0.3038, 0, 0.5], ["Sc", "1a", 0, 0, 0]], "relaxed_in": "r²SCAN", "starting_structure": "a calculated one from the Alexandria database"}, "ground_state": {"method": "r²SCAN", "program": "dft", "energy_above_hull_meV_per_atom": 48}, "notes_on_the_results": {"notes": ["By their coarse meshes of k-points, the list's energies can be several meV off.", "Another structure of this formula, one from Alexandria in space group Cmmm, lies 13 meV per atom below the crystal.", "Spins are opposed in all of the Sc–Sc pairs at 5.89 Å and in none at 6.47 Å. The spins form alternating (001) layers, 5.9 Å apart. DFT often gives a metal weak moments that the real one lacks, so this one's may not be real.", "This is the lowest state found from ten collinear starts. The list's distances and energies, per Sc, are from rougher runs with fewer k-points, on the structure relaxed from parallel spins. With the two compared states relaxed and with the full k-points, this state lies 4.8 meV per Sc below parallel spins. The order that is lowest in the list has no final run to set against this one, so the pattern of the opposed spins is in doubt."]}}